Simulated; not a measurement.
{"formula": "Ti5MnFe6", "space_group": "Immm", "property": "plasma frequency and Fermi velocity", "method": {"name": "r²SCAN", "program": "The DFT code and BoltzTraP2 26.3.1", "known_error": "In our tests on 28 metals, its plasma frequencies missed the measured ones by 13% in the median and were mostly too high, most of all in the magnets Fe and FeSn, at 1.7 and 2.6 times the measured."}, "notes": ["BoltzTraP2 interpolated the bands from 210 irreducible k-points. The sums over the Fermi surface are at 300 K, without spin–orbit coupling. The plasma frequency is Drude's, unscreened. All electrons are taken to have one mean free path λ, which isn't calculated. Correlations that make electrons heavier are left out.", "These are the figures of the magnetic order that is given, and can change much with that order.", "The remaining notes are on the crystal's structure and ground state.", "r²SCAN puts the magnetic metals Cr, Fe and Co too low in energy beside many of their compounds, so one that has been made can seem unstable, most of all where that element is among its competing phases.", "r²SCAN can give a metal moments that are too large, or that the real one lacks, and can choose the wrong order."], "values": {"plasma_frequency_eV": 3.63, "rms_fermi_velocity_1e5_m_per_s": 2.77, "resistivity_times_mean_free_path_1e-16_ohm_m2": 12.1, "lowest_plasma_frequency_eV": 3.36, "highest_plasma_frequency_eV": 3.98, "resistivity_times_mean_free_path_along_best_axis_1e-16_ohm_m2": 10.5, "resistivity_times_mean_free_path_along_worst_axis_1e-16_ohm_m2": 14.5, "spin_polarisation_of_current_percent": 11}, "structure": {"cell": {"a": 4.222, "b": 6.029, "c": 12.659}, "sites": [["Ti", "2a", 0, 0, 0], ["Ti", "4i", 0, 0, 0.3416], ["Ti", "4j", 0.5, 0, 0.1695], ["Mn", "2d", 0.5, 0, 0.5], ["Fe", "4h", 0, 0.2563, 0.5], ["Fe", "8l", 0, 0.2482, 0.167]], "relaxed_in": "r²SCAN", "starting_structure": "a calculated one from the Alexandria database"}, "ground_state": {"method": "r²SCAN", "program": "dft", "energy_above_hull_meV_per_atom": 65, "magnetic_order": "ferrimagnetic"}, "notes_on_the_results": {"notes": ["The plasma frequency is 3.98 eV along a, 3.52 along b and 3.36 along c, with a root mean square of 3.63.", "The resistivity times λ is 10.5 × 10⁻¹⁶ Ω m² along a, 12.1 along b and 14.5 along c, with a harmonic mean of 12.1.", "The mean plasma frequency is 2.70 eV for the majority spin and 2.42 eV for the minority spin, which add in squares. In these sums the two spins have 0.27 and 0.61 states per eV and atom, with root-mean-square velocities of 3.73 and 2.22 × 10⁵ m/s. With one relaxation time, the current's spin polarisation is 11%, in favour of the majority spin."]}, "run_times": {"this_property": ["r²SCAN single point with band energies, 3 runs (12 atoms, 540 k-points, spin-polarised): from 24 s (bands at 93 k-points) to 46 s (bands at 320 k-points) on 16 vCPUs (AMD EPYC), summing to 1.7 min.", "BoltzTraP2, band interpolation and Boltzmann transport, 2 runs (12 atoms, 20 bands): 7 s (93 irreducible k-points) and 7 s (210 irreducible k-points) on 4 vCPUs (AMD EPYC).", "Together these used 29 vCPU-minutes."]}}